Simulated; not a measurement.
{"fragment": "cyclo[CH2CH2CH2CHCH]", "formula": "C5H8", "face": "Mo(110)", "about": "Part of a network of reactions for the thermal atomic layer deposition of Mo on itself. The slab was cut from the crystal at rev-vdW-DF2's lattice (a = 3.149 Å), and is 6.7 Å thick, with its lowest 50% of atoms held. In rev-vdW-DF2's tests of this slab with Cl, CO and an adatom, a finer k-mesh than the energies' moved an energy of adsorption by up to 0.03 eV (1.5%), a wider cell (where the site was the same) by 0.02 eV (0.8%), and more held layers by 0.02 eV (0.9%), where the percentages are of those energies' mean size. ", "method": "Plane-wave PAW DFT. rev-vdW-DF2 made the structures and vibrations, from starts that learned potentials proposed, and r²SCAN+rVV10, optB88-vdW and RPBE are single points on those structures. optB88-vdW is close kin to rev-vdW-DF2, so their agreement shows little, and RPBE has no dispersion, so it binds large fragments too weakly. A star marks what is adsorbed. Each fragment is alone in its cell on a clean face, where a film that grows is crowded and rough. Energies are electronic, with no zero-point energy unless they say so. The slab is Mo64, with its lowest 32 atoms held, in a cell of 1.12 nm² by 25 Å, with a dipole correction. Its k-mesh is 2×2 shifted for structures and 3×3 for energies, which are extrapolated from a Gaussian smearing of 0.2 eV. Each energy had a search for lower electronic states. rev-vdW-DF2's also tested for a magnet, and the other methods have spin only where it found one. Free molecules and solids were relaxed in rev-vdW-DF2 too, in cells and meshes of their own, and each method has one cutoff for them and the slab. Atoms count as bonded within 1.22 times the sum of their covalent radii plus 0.1 Å, and hollows of different stacking aren't told apart. Wavenumbers are with the slab held still, so by the reduced mass the stretch of a bond to one of its atoms is too low, by up to about half where that atom is much the lighter.", "search": "The learned potential PET-MAD relaxed 112 starts, which were made by docking it at random sites. It then tried 96 changes to the lowest. Another learned potential relaxed 144 more starts. DFT relaxed 5 of the proposed structures.", "known_errors": ["Against 9 binding energies of H, O and small molecules on Ru, Rh and Ir, derived from measurements, the mean absolute error was 0.33 eV (29% of the mean size) in rev-vdW-DF2, 0.49 (43%) in r²SCAN+rVV10, 0.33 (29%) in optB88-vdW and 0.29 (25%) in RPBE. In rev-vdW-DF2, all of them were too strong. RPBE's error is mostly that of NH₃ and two alkanes, which it binds too weakly or not at all. In rev-vdW-DF2, 7 differences between them of over 0.2 eV (0.61 on average) were 25% off, and 100% had the right sign. So rev-vdW-DF2 missed our pass mark (0.2 eV and 25%, with differences under 50% off and 85% right in sign). Trends between faces are barely tested. No measured case had a halogen, a precursor or a large ligand, or was on Mo or a compound.", "A random 75 early fragments were searched again, about three times as hard and from another seed. In rev-vdW-DF2 that found a state over 0.1 eV lower (3% of a mean formation energy) in 6 of them, by at most 0.8 eV. The larger ones among them had had about 50 to 65 starts on PET-MAD, where later ones have 112."], "first_starts_that_became_something_else_on_PET-MAD": {"cyclo[CCCH2CH2CH2]* + 2 H*": 12}, "adsorption_energy_eV": {"reaction": "cyclo[CH2CH2CH2CHCH](g) → cyclo[CH2CH2CH2CHCH]*", "rev-vdW-DF2": -1.84, "r²SCAN+rVV10": -2.09, "optB88-vdW": -1.73, "RPBE": -0.56, "range": "1.53 eV, 98% of their mean size (0.36 eV without RPBE)", "signs": "agree"}, "formation_energy_eV": {"reaction": "5 CH4(g) → cyclo[CH2CH2CH2CHCH]* + 6 H2(g)", "rev-vdW-DF2": 2.97, "r²SCAN+rVV10": 3.34, "optB88-vdW": 3.07, "RPBE": 4.81, "range": "1.84 eV, 52% of their mean size (0.37 eV without RPBE)", "signs": "agree"}, "desorption": {"about": "Whole, by detailed balance with an ideal gas, assuming that every collision sticks with no barrier, on 15 sites a nm². It may react sooner. The adsorbate's atoms vibrate harmonically on a rigid slab, with imaginary modes and those under 50 cm⁻¹ raised to that, which understates the entropy of what is loosely bound.", "°C": [200, 300, 400], "rev-vdW-DF2_zero_point_change_on_adsorbing_eV": -0.06, "free_energy_of_adsorption_at_10_Pa_eV": {"rev-vdW-DF2": [-0.54, -0.27, 0.01], "r²SCAN+rVV10": [-0.8, -0.52, -0.24], "optB88-vdW": [-0.44, -0.16, 0.12], "RPBE": [0.73, 1.01, 1.29]}, "log10_rate_constant_per_s": {"rev-vdW-DF2": [-1.8, 1.6, 4.0], "r²SCAN+rVV10": [-4.5, -0.6, 2.1], "optB88-vdW": [-0.7, 2.5, 4.8], "RPBE": [11.8, 12.8, 13.6], "range": [16.3, 13.4, 11.5], "range_without_RPBE": [3.8, 3.1, 2.7]}}, "in_rev-vdW-DF2": {"bonded": "C to 3 Mo; H to 1 Mo (×2); C to 2 Mo", "bonds_to_the_slab_Å": {"C1–Mo(s)": [2.4, 2.42, 2.45], "H2–Mo(s)": [1.99], "C3–Mo(s)": [2.18, 2.47], "H4–Mo(s)": [2.05]}, "own_bonds_Å": {"C1–H2": 1.16, "C1–C3": 1.52, "C3–H4": 1.15, "C3–C5": 1.54, "C5–C8": 1.54, "C1–C11": 1.55, "C8–C11": 1.54}, "bader_charge_e": -0.79, "bader_charges_e": {"C1": -0.43, "C3": -0.34, "C5": 0.04, "C8": 0.04, "C11": 0.03}, "work_function_eV": {"clean": 4.84, "with_it": 4.21}, "d_band_centre_of_the_bonded_atoms_when_clean_eV": -0.21, "largest_move_of_a_slab_atom_Å": 0.12, "wavenumbers_cm-1": "75 96 136 180 200 251 328 457 557 655 816 826 846 860 880 899 995 1006 1032 1055 1094 1142 1191 1245 1257 1283 1309 1381 1411 1416 1431 2240 2411 2867 2879 2909 2928 2965 2998", "poses_and_their_eV_above_it_on_the_structures_mesh": [["C to 3 Mo; H to 1 Mo (×2); C to 2 Mo", 0.0], ["C to 2 Mo; H to 1 Mo (×2); C to 3 Mo", 0.0], ["C to 2 Mo (×2); H to 1 Mo (×2)", 0.06], ["C to 2 Mo (×2); C to 1 Mo (×2); H to 1 Mo (×2)", 0.12], ["C to 2 Mo (×2); C to 1 Mo (×2); H to 1 Mo (×2)", 0.21]], "structure_Å": "C1 0.00 0.00 1.79; H2 -0.46 -1.06 1.92; C3 1.51 -0.10 1.92; H4 1.84 -1.19 2.04; C5 1.91 0.68 3.19; H6 2.01 -0.02 4.04; H7 2.88 1.21 3.09; C8 0.73 1.64 3.42; H9 0.65 1.97 4.47; H10 0.86 2.53 2.79; C11 -0.51 0.86 2.97; H12 -0.88 0.19 3.76; H13 -1.35 1.54 2.71; Mo(s) -0.48 -1.51 -0.01; Mo(s) -1.35 1.09 0.06; Mo(s) 1.35 1.02 0.05; Mo(s) 2.36 -1.51 0.08"}, "run_times": ["a search for a fragment's poses with the learned potential PET-MAD (77 atoms): 301 s on 16 vCPUs (AMD EPYC).", "relaxations with a learned potential, and not DFT (77 atoms): 25 s on one shared H100.", "rev-vdW-DF2 relaxation of a slab, 6 runs (64 to 77 atoms): 29 to 116 s each on 16 vCPUs (AMD EPYC).", "rev-vdW-DF2 single point on a slab, with a search for lower electronic states, 4 runs (64 to 77 atoms): 20 to 359 s each on 16 vCPUs (AMD EPYC).", "r²SCAN+rVV10 single point on a slab, with a search for lower electronic states, 2 runs (64 to 77 atoms): 162 to 166 s each on 16 vCPUs (AMD EPYC).", "optB88-vdW single point on a slab, with a search for lower electronic states, 2 runs (64 to 77 atoms): 41 to 64 s each on 16 vCPUs (AMD EPYC).", "RPBE single point on a slab, with a search for lower electronic states, 2 runs (64 to 77 atoms): 45 to 49 s each on 16 vCPUs (AMD EPYC).", "rev-vdW-DF2 force constants of an adsorbate by finite differences in the DFT code, 3 runs (77 atoms): 371 to 421 s each on 16 vCPUs (AMD EPYC)."]}